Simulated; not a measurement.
{"formula": "Bi3InS6", "space_group": "P2_1/m", "property": "electric field gradients and quadrupole couplings", "method": {"name": "r²SCAN+rVV10", "program": "dft", "known_error": "In our tests on 74 crystals, 83 quadrupole couplings of various elements lay typically 10% from the measured ones, and within 25% four times in five, though small ones can be far off."}, "notes": ["The gradients are for atoms at rest. Vzz is the tensor's principal value of largest size. A coupling is the size of eQVzz/h, for the isotope's tabulated quadrupole moment Q (Stone, IAEA, INDC(NDS)-0833, 2021, and for Bi arXiv:2503.19488). A site's number counts its element's sites in the structure's order. The gradients are calculated with harder PAW data than usual, which can change the gradients at elements other than Bi by about a tenth.", "Spin–orbit coupling is left out, which can move the gradients at and beside Bi and In. In our tests it moved some heavy elements' by next to nothing, and Bi's in Bi₂Se₃ by over half.", "The remaining notes are on the crystal's structure and ground state.", "Without spin–orbit coupling, the gap in r²SCAN+rVV10 of a compound of Pb, Bi or Po can be far wider than the real one, as it is in PbTe and Bi₂Te₃.", "With spin–orbit coupling a gap in r²SCAN+rVV10 is usually too narrow, so it needn't be nearer the real one than the gap without."], "caution": "Some of these results are doubtful; see the notes after them.", "structure": {"cell": {"a": 9.125, "b": 3.938, "c": 13.692, "beta": 87.48}, "sites": [["Bi", "2e", -0.0026, 0.25, 0.1544], ["Bi", "2e", 0.4789, 0.25, 0.7119], ["Bi", "2e", 0.818, 0.25, 0.4685], ["In", "2e", 0.6648, 0.25, 0.9588], ["S", "2e", 0.0901, 0.25, 0.4067], ["S", "2e", 0.157, 0.25, 0.9815], ["S", "2e", 0.1956, 0.25, 0.6901], ["S", "2e", 0.4996, 0.25, 0.1108], ["S", "2e", 0.4651, 0.25, 0.4093], ["S", "2e", 0.8196, 0.25, 0.7988]], "relaxed_in": "r²SCAN+rVV10", "starting_structure": "a calculated one from the Alexandria database"}, "values": {"sites": {"Bi1": {"Vzz_1e21_V_per_m2": -22.3, "asymmetry": 0.94, "Vzz_axis": "at 56° to its shortest bond (to S)", "isotope": "209Bi", "quadrupole_coupling_size_MHz": 227, "highest_NQR_line_MHz": 35.0}, "Bi2": {"Vzz_1e21_V_per_m2": -11.9, "asymmetry": 0.56, "Vzz_axis": "at 54° to its shortest bond (to S)", "isotope": "209Bi", "quadrupole_coupling_size_MHz": 122, "highest_NQR_line_MHz": 19.8}, "Bi3": {"Vzz_1e21_V_per_m2": -35.7, "asymmetry": 0.13, "Vzz_axis": "towards a neighbouring S", "isotope": "209Bi", "quadrupole_coupling_size_MHz": 364, "highest_NQR_line_MHz": 60.6}, "In": {"Vzz_1e21_V_per_m2": -11.3, "asymmetry": 0.24, "isotope": "115In", "quadrupole_coupling_size_MHz": 211, "highest_NQR_line_MHz": 35.0}, "S1": {"Vzz_1e21_V_per_m2": 5.21, "asymmetry": 0.23, "isotope": "33S", "quadrupole_coupling_size_MHz": 8.74, "highest_NQR_line_MHz": 4.41}, "S2": {"Vzz_1e21_V_per_m2": 3.2, "asymmetry": 0.51, "isotope": "33S", "quadrupole_coupling_size_MHz": 5.37, "highest_NQR_line_MHz": 2.8}, "S3": {"Vzz_1e21_V_per_m2": 5.75, "asymmetry": 0.63, "isotope": "33S", "quadrupole_coupling_size_MHz": 9.64, "highest_NQR_line_MHz": 5.13}, "S4": {"Vzz_1e21_V_per_m2": -2.51, "asymmetry": 0.98, "isotope": "33S", "quadrupole_coupling_size_MHz": 4.21, "highest_NQR_line_MHz": 2.42}, "S5": {"Vzz_1e21_V_per_m2": -10.5, "asymmetry": 0.55, "isotope": "33S", "quadrupole_coupling_size_MHz": 17.5, "highest_NQR_line_MHz": 9.2}, "S6": {"Vzz_1e21_V_per_m2": -5.67, "asymmetry": 0.15, "isotope": "33S", "quadrupole_coupling_size_MHz": 9.51, "highest_NQR_line_MHz": 4.77}}}, "ground_state": {"method": "r²SCAN+rVV10", "program": "dft", "energy_above_hull_meV_per_atom": 29, "magnetic_order": "none"}, "notes_on_the_results": {"notes": ["By Löwdin's projections, Bi1's p orbital along the axis of Vzz holds 0.76 electrons, and the two across it 0.69 each on average; Bi2's p orbital along the axis of Vzz holds 0.79 electrons, and the two across it 0.73 each on average; Bi3's p orbital along the axis of Vzz holds 0.79 electrons, and the two across it 0.70 each on average. These counts move charge from anions to cations, so they compare only between sites with like neighbours, and to about 0.03 electron. In our tests an imbalance of under 0.2 electron followed the gradient poorly.", "Where the asymmetry is near 1, Vzz's sign and axis say little.", "The remaining notes are on the crystal's structure and ground state.", "The crystal's relaxation moved far from the starting structure."]}, "run_times": {"this_property": ["r²SCAN+rVV10 single point with electric field gradients (20 atoms, 72 k-points, 800 eV cutoff): 34 s on 16 vCPUs (AMD EPYC).", "r²SCAN+rVV10 single point (20 atoms, 72 k-points): 16 s on 16 vCPUs (AMD EPYC).", "Together these used 13 vCPU-minutes."]}}